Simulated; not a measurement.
{"material": "amorphous SiO₂/largely crystalline HfO₂ with an oxide layer of 75% Ga and 25% Sn", "family": "dipole layers between amorphous silica and largely crystalline hafnia", "design": {"dopant": "Ga", "codopant": "Sn", "share": 25}, "added_cations_1e14_per_cm2": {"Ga": 5.44, "Sn": 1.81}, "method": "Learned potentials made this structure. NEP89 quenched the two films, and PET-MAD relaxed them, and then, with every mass set to 25 u, melted the middle of the stack at 5000 K, held it at 3200 K for 4.5 ps, cooled it to 1400 K in 9 ps and then to 100 K, and relaxed it. r²SCAN at 500 eV (PAW, Γ point, dipole correction) then relaxed it for up to 12 steps, towards 0.12 eV/Å. Atoms tagged 0 stayed where the potentials put them, and those tagged 2 moved as one body. The undoped stacks' and crystalline oxides' values were calculated beforehand in the DFT code, with the same PAW files. A threshold shift is the vacuum step of a blank, which is the same stack with a layer of HfO₂, less this stack's.", "check_against_measurements": "This method missed its check: for six elements, differences between mean shifts were 0.32 V off, where 0.25 was allowed and predicting no change gives 0.44. That supports a large change's direction, and not its size. The other quantities are unchecked. No measured shift was compared for Ga. No measured shift was compared for Sn.", "limits": "There is no silicon channel, gate metal or fixed charge, and the layer was put at the interface by hand. The potentials have no explicit long-range electrostatics. PET-MAD's energies favour large dipoles more than r²SCAN's do, so it probably exaggerates differences between layers. The slab's free faces can set its gap. The melt's height is fixed by an assumed volume for each oxide, which the added thickness mostly repeats.", "note": "This is one small glass. Its step scatters from glass to glass by 0.6 to 1.2 V, depending on the layer, so only the mean of many is a prediction. A state's shares are as the DFT code divides it among the atoms, and another division would give other shares.", "zero_of_the_shifts": "The blank only adds HfO₂ to HfO₂, which should shift nothing, yet its vacuum step lies 0.26 ± 0.05 V from that of the stack with no layer, for an unknown cause. So the zero of these shifts is unsure by about that much, and those from the blank were mostly more negative than the measured ones.", "threshold_shift_of_all_cells_V": {"mean": 0.078, "standard_error": 0.067, "cells": 119, "mean_from_the_stack_with_no_layer": 0.344}, "r2SCAN": {"vacuum_step_hafnia_less_silica_eV": -0.545, "slab_gap_eV": 2.822, "highest_filled_state_shares": {"O": 0.94, "Si": 0.0, "Hf": 0.05, "Ga": 0.0, "Sn": 0.0}, "lowest_empty_state_shares": {"O": 0.56, "Si": 0.06, "Hf": 0.02, "Ga": 0.05, "Sn": 0.31}, "threshold_shift_V": -0.837, "largest_force_left_eV_per_angstrom": 0.115, "dopants": {"Ga": {"effective_coordination_number": 4.05, "oxygen_bond_angstrom": 1.874, "share_of_its_oxygens_on_Si": 0.1, "share_of_its_oxygens_on_Hf": 0.76}, "Sn": {"effective_coordination_number": 4.66, "oxygen_bond_angstrom": 2.009, "share_of_its_oxygens_on_Si": 0.5, "share_of_its_oxygens_on_Hf": 0.3}}, "Si_O_Si_bridges": 43, "oxygens_on_one_Si": 10, "O_O_bonds": 0}, "structure_from_the_learned_potentials": {"cell_angstrom": [10.5, 10.5, 29.0], "elements": "O O O O O O O O Si O Si O O O Si O Si O O Si O Si O O Si Si Si O O O Si O O O Si O Si O O O Si O O O O O O O O Si Si Si Si O Si O O O O Si O O Si O Si O Si O O O Si Si Hf O O Hf Hf O O O O Hf O O O O O Hf O Hf O O O O Hf O O Hf O Hf O Hf O O O O O O Hf O O O O Hf Hf Hf O Hf O O Hf O O O Hf O Hf O O O Hf Hf O O Hf O Hf O O O Hf O Hf O Ga Sn O Ga O O O Ga O O O O O Ga O O O O Ga Ga Sn", "tags": "001010101101101100101000000111100101010101101000101000101111001110101011212122221212212111121121211212122211222212112122112122122122112111121211111111111111111111111", "positions_angstrom": [[5.346, 7.885, 5.64], [6.791, 5.822, 6.041], [6.106, 0.51, 10.255], [0.037, 2.566, 6.856], [4.989, 8.693, 12.154], [3.437, 4.273, 8.275], [6.385, 6.532, 12.092], [1.665, 0.792, 5.888], [3.66, 8.985, 11.248], [8.232, 1.983, 10.612], [1.586, 2.216, 6.65], [7.263, 4.954, 10.071], [10.216, 8.316, 11.172], [2.336, 8.826, 7.387], [7.63, 0.713, 9.702], [1.891, 3.134, 10.33], [7.77, 0.373, 6.489], [4.191, 5.452, 6.017], [6.231, 4.058, 12.388], [1.474, 7.513, 7.863], [5.058, 1.768, 12.326], [8.383, 5.905, 6.31], [7.542, 0.557, 8.085], [5.347, 9.317, 7.837], [9.937, 8.491, 6.1], [5.214, 8.133, 8.952], [2.143, 9.734, 6.026], [0.073, 3.53, 12.053], [7.76, 8.739, 12.189], [3.879, 8.276, 9.813], [9.078, 9.394, 11.485], [5.153, 6.782, 8.036], [8.458, 3.424, 8.176], [2.71, 4.171, 12.598], [2.932, 2.97, 9.09], [3.582, 0.084, 11.027], [5.375, 6.476, 6.439], [1.016, 9.995, 17.796], [8.534, 5.994, 7.936], [2.289, 8.302, 11.792], [9.028, 3.075, 6.678], [7.36, 2.162, 13.704], [9.878, 4.916, 9.908], [8.937, 9.77, 6.19], [0.752, 6.089, 11.77], [9.098, 7.178, 5.564], [3.725, 9.862, 5.585], [1.899, 6.135, 7.084], [8.609, 9.982, 10.066], [8.52, 4.809, 9.046], [6.403, 8.073, 11.628], [2.922, 4.879, 6.844], [5.168, 9.394, 6.208], [10.449, 7.977, 7.555], [0.574, 9.416, 16.305], [0.84, 8.941, 5.322], [6.444, 8.1, 9.996], [1.719, 1.76, 12.84], [9.648, 0.054, 12.448], [1.72, 3.099, 11.944], [6.382, 10.398, 5.775], [2.355, 1.893, 8.037], [1.091, 7.504, 11.013], [4.258, 2.332, 9.806], [5.894, 2.754, 13.296], [8.192, 1.866, 5.981], [4.761, 1.2, 10.843], [2.261, 3.598, 6.053], [1.484, 7.239, 9.468], [8.988, 4.465, 5.826], [10.086, 5.014, 11.5], [7.119, 5.171, 11.675], [3.945, 2.398, 23.253], [9.519, 2.89, 19.189], [2.656, 4.152, 23.623], [7.676, 9.138, 16.143], [1.28, 4.15, 22.154], [0.158, 9.401, 21.857], [7.938, 5.894, 21.663], [7.932, 9.395, 21.662], [1.379, 0.822, 20.027], [3.942, 9.398, 23.254], [4.664, 6.336, 18.99], [5.411, 5.899, 21.856], [5.096, 7.648, 23.675], [3.898, 4.148, 19.92], [2.684, 9.399, 21.671], [2.804, 5.881, 19.58], [6.493, 0.607, 20.015], [0.786, 4.271, 16.97], [5.029, 3.148, 14.607], [7.902, 7.647, 23.615], [6.135, 9.752, 17.417], [10.205, 5.689, 17.938], [1.279, 7.651, 22.155], [3.719, 8.7, 18.485], [2.651, 0.649, 23.625], [0.103, 1.364, 18.559], [9.83, 2.131, 14.288], [3.948, 5.898, 23.251], [3.858, 0.445, 19.588], [6.531, 4.15, 22.148], [1.746, 2.76, 18.238], [10.342, 7.651, 23.678], [5.098, 4.149, 23.676], [2.654, 7.652, 23.627], [6.603, 3.604, 19.965], [9.536, 9.798, 15.98], [9.19, 9.398, 23.246], [2.688, 5.902, 21.67], [0.16, 2.401, 21.857], [5.406, 9.401, 21.858], [1.074, 4.675, 20.035], [9.192, 2.4, 23.247], [1.249, 1.529, 14.772], [7.693, 2.041, 19.244], [5.094, 0.65, 23.678], [3.201, 2.351, 19.515], [7.901, 0.651, 23.611], [10.341, 0.65, 23.675], [2.264, 9.471, 19.45], [1.74, 7.615, 20.029], [7.904, 4.152, 23.624], [8.323, 7.99, 17.723], [6.524, 0.65, 22.146], [7.934, 2.408, 21.663], [5.404, 9.533, 19.243], [0.163, 5.902, 21.862], [10.345, 4.148, 23.677], [2.394, 5.548, 17.582], [1.277, 0.65, 22.153], [9.192, 5.898, 23.249], [9.257, 4.4, 16.066], [0.101, 2.13, 16.568], [6.526, 7.65, 22.145], [6.667, 8.159, 19.956], [9.601, 5.646, 19.884], [6.267, 5.311, 16.744], [4.62, 2.947, 17.828], [2.686, 2.396, 21.671], [5.619, 4.7, 18.627], [5.408, 2.401, 21.858], [8.286, 6.035, 17.03], [9.0, 0.166, 19.131], [4.877, 9.804, 15.89], [2.595, 6.822, 16.04], [8.662, 5.198, 12.249], [8.431, 8.858, 19.595], [4.288, 7.996, 15.919], [1.444, 5.288, 15.227], [7.306, 7.232, 15.439], [4.28, 2.383, 16.14], [7.78, 5.444, 18.825], [0.95, 7.852, 16.263], [1.405, 10.15, 15.128], [7.683, 2.072, 17.204], [3.752, 0.678, 15.919], [2.936, 4.408, 14.354], [2.508, 2.991, 15.513], [9.584, 7.538, 20.086], [6.351, 9.813, 14.847], [4.012, 5.796, 14.886], [8.821, 2.612, 15.885], [5.565, 6.581, 15.589], [8.947, 1.884, 12.506]]}, "structure_after_r2SCAN": {"cell_angstrom": [10.5, 10.5, 29.0], "elements": "O O O O O O O O Si O Si O O O Si O Si O O Si O Si O O Si Si Si O O O Si O O O Si O Si O O O Si O O O O O O O O Si Si Si Si O Si O O O O Si O O Si O Si O Si O O O Si Si Hf O O Hf Hf O O O O Hf O O O O O Hf O Hf O O O O Hf O O Hf O Hf O Hf O O O O O O Hf O O O O Hf Hf Hf O Hf O O Hf O O O Hf O Hf O O O Hf Hf O O Hf O Hf O O O Hf O Hf O Ga Sn O Ga O O O Ga O O O O O Ga O O O O Ga Ga Sn", "tags": "001010101101101100101000000111100101010101101000101000101111001110101011212122221212212111121121211212122211222212112122112122122122112111121211111111111111111111111", "positions_angstrom": [[5.346, 7.885, 5.64], [6.791, 5.822, 6.041], [6.128, 0.495, 10.232], [0.037, 2.566, 6.856], [4.972, 8.655, 12.15], [3.437, 4.273, 8.275], [6.402, 6.502, 12.123], [1.665, 0.792, 5.888], [3.649, 8.95, 11.235], [8.316, 1.933, 10.567], [1.586, 2.216, 6.65], [7.262, 4.974, 10.054], [10.178, 8.203, 11.123], [2.336, 8.826, 7.387], [7.66, 0.681, 9.694], [1.863, 3.192, 10.273], [7.77, 0.373, 6.489], [4.191, 5.452, 6.017], [6.231, 4.005, 12.298], [1.474, 7.513, 7.863], [5.031, 1.709, 12.273], [8.383, 5.905, 6.31], [7.542, 0.557, 8.085], [5.347, 9.317, 7.837], [9.937, 8.491, 6.1], [5.214, 8.133, 8.952], [2.143, 9.734, 6.026], [0.11, 3.515, 12.042], [7.76, 8.705, 12.157], [3.874, 8.239, 9.802], [9.082, 9.324, 11.44], [5.153, 6.782, 8.036], [8.458, 3.424, 8.176], [2.841, 4.051, 12.549], [2.932, 2.97, 9.09], [3.587, 0.037, 10.96], [5.375, 6.476, 6.439], [1.587, 9.794, 17.592], [8.534, 5.994, 7.936], [2.269, 8.287, 11.771], [9.028, 3.075, 6.678], [7.434, 2.03, 13.472], [9.874, 4.907, 9.911], [8.937, 9.77, 6.19], [0.788, 6.041, 11.769], [9.098, 7.178, 5.564], [3.725, 9.862, 5.585], [1.899, 6.135, 7.084], [8.607, 9.917, 10.025], [8.52, 4.809, 9.046], [6.394, 8.041, 11.636], [2.922, 4.879, 6.844], [5.168, 9.394, 6.208], [10.449, 7.977, 7.555], [1.182, 9.263, 16.074], [0.84, 8.941, 5.322], [6.43, 8.069, 10.005], [1.712, 1.669, 12.633], [9.718, -0.037, 12.379], [1.766, 3.084, 11.888], [6.382, 10.398, 5.775], [2.355, 1.893, 8.037], [1.09, 7.459, 11.003], [4.247, 2.31, 9.79], [5.995, 2.652, 13.151], [8.192, 1.866, 5.981], [4.76, 1.153, 10.79], [2.261, 3.598, 6.053], [1.49, 7.216, 9.457], [8.988, 4.465, 5.826], [10.101, 4.989, 11.502], [7.129, 5.15, 11.661], [4.55, 2.252, 23.073], [10.124, 2.749, 18.936], [3.261, 4.005, 23.443], [8.259, 8.971, 15.942], [1.884, 4.003, 21.973], [0.762, 9.254, 21.677], [8.542, 5.747, 21.483], [8.536, 9.248, 21.482], [1.958, 0.65, 19.848], [4.546, 9.252, 23.074], [5.26, 6.147, 18.736], [6.015, 5.752, 21.675], [5.701, 7.502, 23.494], [4.468, 3.99, 19.758], [3.288, 9.252, 21.491], [3.428, 5.744, 19.414], [7.086, 0.473, 19.85], [1.273, 4.122, 16.98], [5.194, 3.008, 14.512], [8.506, 7.5, 23.435], [6.793, 9.519, 17.309], [10.74, 5.648, 17.787], [1.884, 7.504, 21.975], [4.34, 8.534, 18.342], [3.256, 0.502, 23.445], [0.672, 1.158, 18.384], [9.927, 2.001, 14.223], [4.552, 5.752, 23.071], [4.442, 0.298, 19.443], [7.135, 4.003, 21.968], [2.293, 2.553, 18.045], [10.947, 7.504, 23.498], [5.702, 4.002, 23.496], [3.258, 7.505, 23.446], [7.17, 3.485, 19.807], [10.138, 9.642, 15.729], [9.795, 9.252, 23.066], [3.292, 5.756, 21.49], [0.764, 2.254, 21.677], [6.011, 9.254, 21.678], [1.64, 4.546, 19.792], [9.797, 2.253, 23.067], [1.398, 1.378, 14.595], [8.282, 1.938, 19.158], [5.698, 0.503, 23.498], [3.765, 2.19, 19.336], [8.505, 0.504, 23.431], [10.945, 0.503, 23.495], [2.865, 9.313, 19.259], [2.345, 7.47, 19.853], [8.508, 4.005, 23.444], [8.953, 7.87, 17.527], [7.128, 0.504, 21.966], [8.539, 2.261, 21.483], [6.005, 9.388, 19.112], [0.767, 5.755, 21.682], [10.949, 4.001, 23.497], [2.929, 5.404, 17.455], [1.882, 0.503, 21.973], [9.796, 5.751, 23.069], [9.795, 4.272, 15.988], [0.484, 1.936, 16.433], [7.131, 7.504, 21.965], [7.265, 7.995, 19.783], [10.163, 5.557, 19.726], [6.829, 5.09, 16.518], [5.061, 2.806, 17.643], [3.29, 2.25, 21.491], [6.175, 4.491, 18.403], [6.012, 2.254, 21.678], [8.822, 5.908, 16.876], [9.565, 0.018, 18.937], [5.458, 9.547, 15.87], [3.14, 6.589, 15.859], [8.669, 5.155, 12.242], [9.01, 8.707, 19.381], [4.851, 7.753, 15.79], [1.97, 5.009, 15.193], [7.824, 7.077, 15.283], [4.572, 2.081, 16.054], [8.325, 5.331, 18.659], [1.559, 7.71, 15.931], [1.998, 10.089, 14.937], [8.025, 2.06, 17.159], [4.318, 0.342, 16.18], [3.418, 4.104, 14.266], [2.838, 2.598, 15.298], [10.178, 7.436, 19.939], [6.866, 9.68, 14.738], [4.498, 5.584, 14.687], [9.214, 2.539, 15.901], [6.088, 6.356, 15.399], [9.085, 1.813, 12.434]]}, "run_times": ["melt and quench of 2 cells with the learned potential PET-MAD, 64 runs (165 atoms): 4,170 to 7,216 s each on 4 vCPUs (AMD EPYC).", "r²SCAN relaxation, 128 runs (165 atoms): 129 to 1,462 s each on 16 vCPUs (AMD EPYC, Intel Xeon).", "HSE06 single point, 4 runs (165 atoms): 573 to 1,313 s each on 16 vCPUs (AMD EPYC, Intel Xeon)."]}